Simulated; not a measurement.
{"formula": "CsLaP4O12", "space_group": "P2_1", "property": "a calculation that gave no result", "of": "relaxed structure and ground state", "method": {"name": "AM05", "program": "VASP 6.6.1", "in_general": "The crystal is relaxed with density functional theory in VASP, a plane-wave PAW code, using AM05, a GGA functional, with spin. DFT starts from a learned potential's guess (PET-MAD or PET-OMat) where that lies near the starting structure, and from the starting structure too where the guess goes far. A few collinear magnetic orders are tried wherever a moment survives, and the relaxation keeps the starting symmetry unless such an order lowers it. All this is at 0 K, for perfectly ordered crystals, without zero-point energy, spin–orbit coupling, a Hubbard U or long-range dispersion forces. VASP gives the energies, forces and stresses, and our own optimiser moves the atoms and the cell, with the stress corrected for the finite cutoff."}, "notes": ["Its times may leave out other runs that it had begun."], "structure": {"relaxed_in": null, "starting_structure": "a measured one from the Crystallography Open Database", "before_relaxation": {"space_group": "P2_1", "cell": {"a": 7.218, "b": 9.254, "c": 8.864, "beta": 99.38}, "sites": [["Cs", "2a", 0.174, 0, 0.1749], ["La", "2a", 0.2978, 0.8346, 0.6973], ["P", "2a", 0.1474, 0.459, 0.544], ["P", "2a", 0.1946, 0.411, 0.2282], ["P", "2a", 0.4168, 0.6121, 0.0731], ["P", "2a", 0.4393, 0.2267, 0.6251], ["O", "2a", 0.005, 0.8675, 0.8175], ["O", "2a", 0.0374, 0.8892, 0.489], ["O", "2a", 0.1624, 0.5924, 0.6349], ["O", "2a", 0.2231, 0.4913, 0.3886], ["O", "2a", 0.2305, 0.54, 0.117], ["O", "2a", 0.2875, 0.3465, 0.6333], ["O", "2a", 0.3433, 0.3007, 0.2329], ["O", "2a", 0.3521, 0.0841, 0.5941], ["O", "2a", 0.3567, 0.6851, 0.9257], ["O", "2a", 0.423, 0.7828, 0.4651], ["O", "2a", 0.4263, 0.0062, 0.9106], ["O", "2a", 0.4607, 0.7361, 0.1993]]}}, "notes_on_the_results": {"notes": ["The electrons did not reach self-consistency."]}, "run_times": {"this_calculation": ["The learned potential PET-MAD, first guess at the structure, which DFT may not use (36 atoms): 20 s on 4 vCPUs (AMD EPYC).", "VASP, AM05 single point, with its SCF unconverged, 2 runs (36 atoms, 12 k-points, spin-polarised, light settings): 36 to 41 min each on 32 vCPUs (Intel Xeon).", "VASP, check of an input that wasn't run, unfinished: 2 s on 32 vCPUs (Intel Xeon).", "Together these used 41 vCPU-hours."]}}